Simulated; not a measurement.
{"formula": "CdSnSbAs", "space_group": "Cc", "property": "Seebeck coefficient against doping and temperature", "of": {"carriers": "electrons"}, "method": {"name": "Boltzmann equation at a constant relaxation time, on r²SCAN's bands with spin–orbit coupling and without rVV10", "program": "The DFT code and BoltzTraP2 26.3.1", "known_error": "In our tests on six undoped semimetals at 300 K, it had the wrong sign in four, and missed the measured coefficients by 9 to 177 μV/K. In later tests with the DFT code on ScAs and WSi₂, whose bands overlap by over 1 eV, it had the right signs, and missed their small coefficients by up to 7 μV/K. In our tests on 18 doped crystals with gaps under 1 eV in r²SCAN, it missed 76 measured coefficients by 24 μV/K in the median, and nine in ten by under 100."}, "notes": ["BoltzTraP2 interpolated the bands from 465 k-points that symmetry leaves distinct, and misses further points near the edges by about 4 meV.", "The undoped values hang on the gap, and the coefficient above all on the assumption that electrons and holes have the same relaxation time.", "Each mass is that of one parabolic band with as many electrons and the same conductivity or Seebeck coefficient. Those are of the electrons alone, and count the undoped crystal's own among them.", "The values without an axis are for grains of all orientations side by side. In so low a symmetry the axes are the conductivity's principal ones, which are found anew at each doping and temperature.", "While one sign of carrier conducts, the coefficient depends on how the relaxation time changes with energy, and not on its length. The second set of values has scattering in proportion to the density of states, which in doped crystals missed measurements by more, nearly always falling short, and sometimes had the wrong sign.", "Doping only moves the Fermi level in the static crystal's bands, which is crude at 10²¹ per cm³. Phonon drag and polarons are left out, and whether the crystal can be so doped or so heated isn't calculated."], "caution": "Some of these results are doubtful; see the notes after them.", "values": {"net_doping_per_cm3": [1e+18, 1e+19, 1e+20, 1e+21], "seebeck_coefficient_microvolt_per_K": {"300 K": [-95, -38, null, null], "600 K": [-74, -77, null, null], "900 K": [-67, -110, -146, null]}, "seebeck_coefficient_with_scattering_by_density_of_states_microvolt_per_K": {"300 K": [-62, 1, null, null], "600 K": [-59, -5, null, null], "900 K": [-48, -19, 56, null]}, "seebeck_coefficient_by_axis_microvolt_per_K": {"best conducting": {"300 K": [-88, -36, null, null], "600 K": [-66, -73, null, null], "900 K": [-56, -101, -141, null]}, "second": {"300 K": [-101, -39, null, null], "600 K": [-78, -81, null, null], "900 K": [-74, -119, -155, null]}, "third": {"300 K": [-101, -38, null, null], "600 K": [-83, -78, null, null], "900 K": [-76, -115, -144, null]}}, "conductivity_over_relaxation_time_1e18_per_ohm_m_s": {"300 K": [0.65, 3.2, null, null], "600 K": [1.3, 3.1, null, null], "900 K": [2.2, 3.2, 13, null]}, "conductivity_over_relaxation_time_by_axis_1e18_per_ohm_m_s": {"best conducting": {"300 K": [0.91, 4.0, null, null], "600 K": [1.7, 3.9, null, null], "900 K": [2.8, 3.9, 15, null]}, "second": {"300 K": [0.53, 3.0, null, null], "600 K": [1.1, 2.9, null, null], "900 K": [2.0, 3.0, 13, null]}, "third": {"300 K": [0.5, 2.7, null, null], "600 K": [1.0, 2.6, null, null], "900 K": [1.8, 2.6, 10, null]}}, "undoped_seebeck_coefficient_microvolt_per_K": {"300 K": -74, "600 K": -59, "900 K": -58}, "undoped_seebeck_coefficient_with_scattering_by_density_of_states_microvolt_per_K": {"300 K": -111, "600 K": -69, "900 K": -52}, "undoped_seebeck_coefficient_by_axis_microvolt_per_K": {"best conducting": {"300 K": -69, "600 K": -51, "900 K": -48}, "second": {"300 K": -71, "600 K": -62, "900 K": -65}, "third": {"300 K": -87, "600 K": -70, "900 K": -68}}, "undoped_conductivity_over_relaxation_time_1e18_per_ohm_m_s": {"300 K": 0.36, "600 K": 1.1, "900 K": 2.2}, "undoped_conductivity_over_relaxation_time_by_axis_1e18_per_ohm_m_s": {"best conducting": {"300 K": 0.52, "600 K": 1.5, "900 K": 2.8}, "second": {"300 K": 0.29, "600 K": 1.0, "900 K": 2.0}, "third": {"300 K": 0.27, "600 K": 0.9, "900 K": 1.7}}, "undoped_carriers_of_each_sign_per_cm3": {"300 K": 5.1e+17, "600 K": 2.2e+18, "900 K": 5.9e+18}, "fermi_level_above_the_conduction_band_bottom_eV": {"300 K": [0.07, 0.27, null, null], "600 K": [0.11, 0.25, null, null], "900 K": [0.15, 0.23, 0.5, null]}, "conductivity_mass_in_electron_masses": {"300 K": [0.05, 0.087, null, null], "600 K": [0.066, 0.092, null, null], "900 K": [0.094, 0.11, 0.22, null]}, "seebeck_mass_in_electron_masses": {"300 K": [0.042, 0.058, null, null], "600 K": [0.048, 0.064, null, null], "900 K": [0.073, 0.093, 0.43, null]}, "highest_power_factor_over_relaxation_time_1e10_W_per_m_K2_s": {"300 K": 0.95, "600 K": 8.4, "900 K": 27}, "doping_at_that_power_factor_per_cm3": {"300 K": 4e+19, "600 K": 6e+19, "900 K": 1e+20}, "seebeck_coefficient_at_that_power_factor_microvolt_per_K": {"300 K": -34, "600 K": -92, "900 K": -146}, "gap_of_these_bands_eV": 0.02}, "structure": {"cell": {"a": 8.949, "b": 8.951, "c": 7.598, "beta": 125.32}, "sites": [["Cd", "4a", 0, 0.1382, 0], ["Sn", "4a", 0.0237, 0.3849, 0.5001], ["Sb", "4a", 0.1389, 0.1237, 0.7504], ["As", "4a", 0.1379, 0.3771, 0.2497]], "relaxed_in": "r²SCAN+rVV10", "starting_structure": "a calculated one from the Open Quantum Materials Database"}, "ground_state": {"method": "r²SCAN+rVV10", "program": "dft", "energy_above_hull_meV_per_atom": 9, "magnetic_order": "none"}, "notes_on_the_results": {"notes": ["The undoped crystal's own electrons and holes change the coefficient by 10 μV/K or more up to 10¹⁸ per cm³ at 300 K, up to 10¹⁸ at 600 K and up to 10¹⁹ at 900 K, and the second set's often at heavier doping and lower temperature too. Those values hang on the gap, and on giving electrons and holes the same relaxation time. r²SCAN usually makes a gap too narrow. HSE06 gives these bands a gap of 0.09 eV.", "The bands have a gap of 0.02 eV, against a gap or overlap of under 0.05 eV without spin–orbit coupling. A narrow gap or an overlap can change much with the method, and these results with it.", "Within 0.3 eV of their bottom, the conduction bands have minima at Γ (one valley).", "If the real crystal has a gap, even HSE06 may leave it too narrow or closed, since the structure was relaxed without one, which can move the bonds that set it.", "A null Seebeck coefficient at one doping is where the Fermi level would lie over 0.5 eV beyond the gap, which wasn't calculated.", "The highest power factor is sought among the dopings of 10¹⁷ to 10²¹ per cm³ that give the coefficient the carriers' own sign, and leave the Fermi level within 0.5 eV of the gap. At 300, 600 and 900 K it is still rising at one of those limits. At 300 and 600 K its coefficient is under 100 μV/K in size, so the carriers' own conduction of heat would leave a poor thermoelectric.", "The remaining notes are on the crystal's structure and ground state.", "The ground state's bands, in r²SCAN+rVV10, touch or overlap only slightly, and that functional can close a real gap."]}, "run_times": {"this_property": ["r²SCAN single point, 2 runs (8 atoms): 6 s (36 k-points) and 35 s (384 k-points) on 4 vCPUs.", "r²SCAN single point with band energies, 3 runs (8 atoms, 200 k-points): from 9 s (bands at 32 k-points) to 24 s (bands at 17 k-points) on 16 vCPUs, summing to 53 s.", "r²SCAN single point with band energies (8 atoms, 200 k-points, bands at 4 k-points): 29 s on 4 vCPUs (Intel Xeon 6975P-C).", "r²SCAN+SOC single point with band energies, 4 runs (8 atoms, 200 k-points): from 52 s (bands at 44 k-points) to 96 s (bands at 152 k-points) on 16 vCPUs (AMD EPYC), summing to 5.3 min.", "BoltzTraP2, band interpolation and Boltzmann transport (8 atoms, 10 bands, 465 irreducible k-points): 25 s on 4 vCPUs (AMD EPYC).", "BoltzTraP2, band interpolation and search for valleys (8 atoms, 10 bands, 465 irreducible k-points): 15 s on 4 vCPUs (AMD EPYC).", "Together these used 1.8 vCPU-hours."]}}